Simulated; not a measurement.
{"formula": "ScTaCo4", "space_group": "F-43m", "property": "magnetocrystalline anisotropy and orbital moments", "method": {"name": "r²SCAN with spin–orbit coupling, by second variation with a local stand-in for r²SCAN's exchange–correlation kernel in the spins' response", "program": "dft", "known_error": "We haven't tested its orbital moments against measurements."}, "notes": ["Orbital moments are means over a site's atoms, within atomic spheres, in second variation, and positive where parallel to the atom's spin.", "The finest k-mesh has 512 points, with 55 empty bands and a smearing of 0.1 eV.", "The remaining notes are on the crystal's structure and ground state.", "r²SCAN puts the magnetic metals Cr, Fe and Co too low in energy beside many of their compounds, so one that has been made can seem unstable, most of all where that element is among its competing phases.", "r²SCAN can give a metal moments that are too large, or that the real one lacks, and can choose the wrong order."], "values": {"anisotropy_constant_MJ_per_m3": null, "spin_magnetisation_T": 0.63, "orbital_moments_μB": {"spins along a": {"Sc": -0.019, "Co": 0.081}}}, "structure": {"cell": {"a": 6.801}, "sites": [["Sc", "4a", 0, 0, 0], ["Ta", "4c", 0.25, 0.25, 0.25], ["Co", "16e", 0.625, 0.625, 0.625]], "relaxed_in": "r²SCAN", "starting_structure": "a calculated one from the Alexandria database"}, "ground_state": {"method": "r²SCAN", "program": "dft", "energy_above_hull_meV_per_atom": 70, "magnetic_order": "ferromagnetic"}, "notes_on_the_results": {"notes": ["Spin–orbit coupling is added to the collinear state by second variation. In r²SCAN the spin moments within atomic spheres are Sc −0.25, Ta −0.38, Co 1.39 μB.", "The crystal and its order are cubic, so to second order in the coupling no direction is favoured. The fourth-order constant that is left isn't calculated. In a metal it is usually some hundredths of a MJ/m³, but can be much more where an atom has a large orbital moment."]}, "run_times": {"this_property": ["r²SCAN single point with force-theorem magnetic anisotropy (6 atoms, 8×8×8 k-mesh, spin-polarised): 97 s on 4 vCPUs (Intel Xeon)."]}}